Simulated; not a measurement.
{"formula": "CrUMoO6", "space_group": "P-31c", "property": "band gap", "method": {"name": "HSE06, without phonons or spin–orbit coupling", "program": "dft", "known_error": "In our tests on 44 magnetic insulators of 3d metals, HSE06 missed the measured gap, mostly an edge of absorption, by 0.7 eV on average, and was usually too wide."}, "notes": ["The least direct gap is taken within one spin.", "Spin–orbit coupling, which is left out, may narrow this gap, as it does those of UO₃'s forms by 0.4 to 1.0 eV (Wei et al., 2025).", "Without it, HSE06's gaps for four of those are 0.3 to 1.3 eV wider than the measured ones.", "HSE06's band edges were sought on its k-mesh, at points where the ground state's bands lie at or near their edges, and where its own levels pointed to a narrower gap. So a place that symmetry doesn't fix is usually taken from those bands, and is only rough.", "An atomic sphere holds only a third to three quarters of a 4d or 5d ion's spin.", "Coordinates of k are in the reciprocal axes of the conventional cell.", "The remaining notes are on the crystal's structure and ground state.", "The gap in r²SCAN+U may be too narrow, but a U on Mo or W can also open a gap in a crystal that is really a metal.", "r²SCAN+U can choose the wrong magnetic order, or give one to a crystal that really has none."], "caution": "Some of these results are doubtful; see the notes after them.", "structure": {"cell": {"a": 5.271, "c": 8.968}, "sites": [["Cr", "2c", "1/3", "2/3", 0.25], ["U", "2d", "2/3", "1/3", 0.25], ["Mo", "2b", 0, 0, 0], ["O", "12i", 0.0146, 0.3472, 0.1313]], "relaxed_in": "r²SCAN+U (U = 1 eV on Cr, 1 eV on uranium and 2.7 eV on Mo)", "starting_structure": "a calculated one from the Alexandria database"}, "values": {"band_gap_eV": 1.7, "gap_type": "indirect", "valence_top_at": "near k = (0.34, 0.32, 0.47)", "conduction_bottom_at": "Γ", "least_direct_gap_eV": 1.76, "least_direct_gap_at": "near k = (0.34, 0.32, 0.47)", "band_gap_with_spin_orbit_eV": null, "sizes_of_the_largest_moments_within_atomic_spheres_μB": {"Cr": 2.46, "Mo": 1.74, "U": 0.27}}, "ground_state": {"method": "r²SCAN+U", "program": "dft", "energy_above_hull_meV_per_atom": 133, "band_gap_eV": 1.17, "band_gap_with_spin_orbit_eV": 1.08, "magnetic_order": "ferromagnetic"}, "notes_on_the_results": {"notes": ["Both edges belong to the majority spin.", "HSE06's result is from a start with a U on the d or f orbitals (but none in the result).", "From the usual start a spin shrank or turned over, and the run ended 3 meV per atom higher, with no atom moved.", "HSE06 can hold up moments and open a false gap in a compound of a 4d or 5d metal that is really a metal, as many ruthenates and molybdates are.", "HSE06 with spin–orbit coupling isn't set up here for magnets. The change that the coupling makes in r²SCAN+U would leave a gap of 1.61 eV, but what it does to this partly filled shell there needn't hold in HSE06."]}, "run_times": {"this_property": ["HSE06 single point with band energies, 2 runs (18 atoms, 48 k-points, bands at 3 k-points, spin-polarised): 3.0 to 3.5 min each on 16 vCPUs (Intel Xeon).", "PBEsol+U single point (18 atoms, 18 k-points, spin-polarised): 11 s on 4 vCPUs (Intel Xeon).", "HSE06 single point (18 atoms, 48 k-points, spin-polarised): 99 s on 16 vCPUs (Intel Xeon).", "Together these used 2.2 vCPU-hours."]}}